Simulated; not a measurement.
{"formula": "Zn13In", "space_group": "Fm-3c", "property": "relaxed structure and formation energy", "method": {"name": "r²SCAN", "program": "dft", "known_error": "On alloys and other crystals with few anions or none in our tests, it missed measured formation enthalpies by 0.05 eV per atom and volumes by 1.5% on average. Its competing phases and elements may have used any of our builds. Put on one zero, their energies agreed within 0.13 meV per atom in nine of ten, but about one magnetic run in fifty ended in another state."}, "notes": ["A learned potential took the relaxation's first steps, and DFT finished it. No distortion of lower symmetry was looked for, except any that an order of spins or orbitals brings, so the crystal may be unstable against one.", "The hull is built from a list of measured and predicted phases of these elements, in the same method. Most of those were relaxed by a learned potential and then loosely by DFT, which in a few left the potential's cell as it was.", "The states at the Fermi level are averaged over about 0.1 eV.", "A label such as Zn1 counts that element's sites, in the structure's order.", "The formation energy is relative to hcp Zn and tetragonal In.", "Our list of phases has no other structure of this formula, so none was compared."], "structure": {"cell": {"a": 12.114}, "sites": [["Zn", "8b", 0, 0, 0], ["Zn", "96i", 0, 0.1192, 0.1804], ["In", "8a", 0.25, 0.25, 0.25]], "relaxed_in": "r²SCAN", "before_relaxation": {"source": "a calculated one from the Alexandria database", "space_group": "Fm-3c", "cell": {"a": 12.316}, "sites": [["Zn", "8b", 0, 0, 0], ["Zn", "96i", 0, 0.1195, 0.181], ["In", "8a", 0.25, 0.25, 0.25]]}}, "values": {"formation_energy_eV_per_atom": 0.005, "energy_above_hull_meV_per_atom": 6, "cohesive_energy_eV_per_atom": 1.53, "band_gap_eV": 0.0, "states_at_fermi_level_per_eV_per_atom": 0.18, "unenhanced_sommerfeld_coefficient_mJ_per_K2_per_mol_of_atoms": 0.43, "density_g_per_cm3": 7.21, "volume_Å3_per_atom": 15.87, "magnetic_order": "none", "dimensions_of_bonding": 3, "is_polar": false, "nearest_neighbours_Å": {"Zn–Zn": 2.54, "Zn–In": 3.52}, "neighbours": {"Zn1": "12 Zn at 2.62 Å [icosahedron]", "Zn2": "10 Zn at 2.54 to 2.89 Å and 2 In at 3.52 Å", "In": "24 Zn at 3.52 Å"}, "lowest_mixture_of_other_formulas": [{"formula": "Zn", "share_of_atoms": 0.893}, {"formula": "ZnIn2", "space_group": "Fm-3m", "share_of_atoms": 0.107, "formation_energy_eV_per_atom": -0.011, "structure_is_from": "Alexandria"}], "energy_above_that_mixture_meV_per_atom": 6}, "notes_on_the_results": {"notes": ["No lower state came from starting with parallel spins."]}, "run_times": {"relaxation_and_ground_state": ["The learned potential PET-MAD, first guess at the structure, which DFT may not use (28 atoms): 18 s on 4 vCPUs (Intel Xeon).", "r²SCAN single point, 4 runs (28 atoms): from 14 s (4×4×4 k-mesh, light settings) to 28 s (3×3×3 k-mesh, spin-polarised) on 4 vCPUs (Intel Xeon), summing to 91 s.", "r²SCAN relaxation, 2 runs (28 atoms): 12 s (6×6×6 k-mesh, 4 steps) and 26 s (5×5×5 k-mesh, 6 steps) on 16 vCPUs (Intel Xeon).", "r²SCAN single point with band energies (28 atoms, 5×5×5 k-mesh, bands at 29 k-points): 17 s on 16 vCPUs (Intel Xeon).", "Together these used 22 vCPU-minutes."]}}